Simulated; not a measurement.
{"formula": "Lu2Fe17", "space_group": "P6_3/mmc", "property": "relaxed structure and formation energy", "method": {"name": "r²SCAN", "program": "dft", "known_error": "On magnetic metals in our tests, it missed measured formation enthalpies by 0.08 eV per atom and volumes by 2% on average. Its competing phases and elements may have used any of our builds. Put on one zero, their energies agreed within 0.13 meV per atom in nine of ten, but about one magnetic run in fifty ended in another state."}, "notes": ["A learned potential took the relaxation's first steps, and DFT finished it. No distortion of lower symmetry was looked for, except any that an order of spins or orbitals brings, so the crystal may be unstable against one.", "The hull is built from a list of measured and predicted phases of these elements, in the same method. Most of those were relaxed by a learned potential and then loosely by DFT, which in a few left the potential's cell as it was.", "In our tests the cohesive energies of 22 transition metals missed by 0.4 eV per atom on average, and a compound carries its elements' errors in proportion.", "The states at the Fermi level are averaged over about 0.1 eV.", "A label such as Lu1 counts that element's sites, in the structure's order.", "The formation energy is relative to hcp Lu (ferromagnetic in r²SCAN, unlike the real metal; the moments lower that metal by about 25 meV per Lu atom) and ferromagnetic bcc Fe.", "r²SCAN puts the magnetic metals Cr, Fe and Co too low in energy beside many of their compounds, so one that has been made can seem unstable, most of all where that element is among its competing phases. In our tests, the formation energies of CoSb, Co₂P, Zr₂Co, HfCo₂, FeGe, FeSi and Cr₃Si lay about 0.1 to 0.2 eV per atom above measured ones, but those of Pt's alloys with Cr or Fe (CrPt₃, FePt, FePt₃ and Fe₃Pt) lay about as far below.", "r²SCAN can give a metal moments that are too large, or that the real one lacks, and can choose the wrong order."], "values": {"formation_energy_eV_per_atom": -0.008, "energy_above_hull_meV_per_atom": 29, "cohesive_energy_eV_per_atom": 4.64, "band_gap_eV": 0.0, "states_at_fermi_level_per_eV_per_atom": 0.53, "unenhanced_sommerfeld_coefficient_mJ_per_K2_per_mol_of_atoms": 1.25, "density_g_per_cm3": 8.43, "volume_Å3_per_atom": 13.47, "magnetic_order": "ferromagnetic", "kind_of_order_is_decided_in_this_method": true, "net_moment_μB_per_formula_unit": 42.83, "dimensions_of_bonding": 3, "is_polar": false, "nearest_neighbours_Å": {"Fe–Fe": 2.37, "Lu–Fe": 2.91}, "neighbours": {"Lu1": "18 Fe (6 at 2.98, 6 at 3.08 and 6 at 3.29 Å)", "Lu2": "20 Fe at 2.91 to 3.20 Å", "Fe1": "13 Fe at 2.37 to 2.76 Å and 1 Lu at 2.91 Å", "Fe2": "10 Fe (4 at 2.44, 4 at 2.46 and 2 at 2.60 Å) and 2 Lu at 3.20 Å [icosahedron]", "Fe3": "10 Fe at 2.43 to 2.76 Å and 2 Lu at 2.98 and 3.04 Å [distorted icosahedron]", "Fe4": "9 Fe at 2.46 to 2.68 Å and 3 Lu (1 at 3.08, 1 at 3.10 and 1 at 3.29 Å)"}, "lowest_mixture_of_other_formulas": [{"formula": "Lu6Fe23", "space_group": "Fm-3m", "share_of_atoms": 0.509, "formation_energy_eV_per_atom": -0.074, "structure_is_from": "the Materials Project"}, {"formula": "Fe", "share_of_atoms": 0.491}], "energy_above_that_mixture_meV_per_atom": 29}, "measured": ["Measured: density 8.536 g/cm³ (Th2Ni17 type, X-ray density).", "Measured: density 8.535 g/cm³ (Th2Ni17 type, X-ray density).", "Measured: saturation moment per atom 1.83 μB.", "Measured: saturation moment per atom 1.83 μB (Th2Ni17 type, 4.2 K).", "Measured: saturation moment per atom 1.92 μB (mean moment per Fe atom)."], "structure": {"cell": {"a": 8.488, "c": 8.204}, "sites": [["Lu", "2b", 0, 0, 0.25], ["Lu", "2c", "1/3", "2/3", 0.25], ["Fe", "4f", "1/3", "2/3", 0.6053], ["Fe", "6g", 0.5, 0, 0], ["Fe", "12j", 0.3709, 0.0425, 0.25], ["Fe", "12k", 0.1655, 0.331, 0.0207]], "relaxed_in": "r²SCAN", "before_relaxation": {"source": "a calculated one from the Materials Project", "space_group": "P6_3/mmc", "cell": {"a": 8.326, "c": 8.287}, "sites": [["Lu", "2b", 0, 0, 0.25], ["Lu", "2c", "1/3", "2/3", 0.25], ["Fe", "4f", "1/3", "2/3", 0.6077], ["Fe", "6g", 0.5, 0, 0], ["Fe", "12j", 0.3607, 0.0314, 0.25], ["Fe", "12k", 0.1655, 0.331, 0.0128]]}}, "notes_on_the_results": {"notes": ["Another structure of this formula, one built by analogy with a form of Dy₂Fe₁₇, in space group R-3m, is level with the crystal, and has nearly the same volume.", "The relaxed crystal is itself among the listed phases, one from the Materials Project, and the Materials Project or the COD lists a sample in its space group."]}, "run_times": {"relaxation_and_ground_state": ["The learned potential PET-OMat, first guess at the structure, which DFT may not use (38 atoms): 14 s on 4 vCPUs (AMD EPYC).", "r²SCAN single point (38 atoms, 3×3×3 k-mesh, spin-polarised): 6.8 min on 4 vCPUs (Intel Xeon).", "r²SCAN single point (38 atoms, 5×5×5 k-mesh, spin-polarised, light settings): 92 s on 16 vCPUs (Intel Xeon).", "r²SCAN relaxation, 3 runs (38 atoms, 5×5×5 k-mesh, spin-polarised): from 1.7 min (6 steps) to 3.7 min (10 steps) on 16 vCPUs (Intel Xeon), summing to 7.0 min.", "r²SCAN single point, 16 runs: from 16 s (38 atoms, 5×5×5 k-mesh, light settings) to 4.8 min (76 atoms, 75 k-points, spin-polarised, light settings) on 16 vCPUs (Intel Xeon), summing to 28 min.", "r²SCAN single point with band energies (38 atoms, 6×6×6 k-mesh, bands at 58 k-points, spin-polarised): 2.6 min on 16 vCPUs (Intel Xeon).", "Together these used 11 vCPU-hours."]}}